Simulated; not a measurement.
{"material": "amorphous Nb₀.₉Ti₀.₁O₂.₄₅ on GaAs", "family": "amorphous insulators on silicon, germanium and other cubic channels", "design": {"channel": "GaAs", "host": "Nb", "guest": "Ti", "share": 0.1, "nitrogen": 0}, "what": "one periodic stack of amorphous Nb₀.₉Ti₀.₁O₂.₄₅ and GaAs(001), with two interfaces", "formula": "Ga48Nb34Ti4As40O105", "method": "A stack is periodic, with two abrupt interfaces on GaAs(001), and has no native oxide, interlayer, hydrogen or fixed charge. Both of the channel's faces end in Ga. The insulator has just enough extra anions to take the electrons of the faces' cut bonds. The insulator was melted and quenched between the faces by the learned potential PET-MAD, with every mass set to 25 u, under restraints that keep the channel whole, its back bonds free of anions, the anions apart and the film unpolarised. Then r²SCAN relaxed it for up to about eight steps at one k-point, with the channel's inner planes held, and lined up the two sides by the potentials at their atoms. The insulator's edges are medians over 6 cells of the glass alone, which PET-MAD quenched and r²SCAN relaxed. They are from PBE0 with 1/ε∞ of exact exchange, in one snapshot of PET-MAD's zero-point and 300 K vibrations. The channel's edges are HSE06's at r²SCAN's lattice, with the valence edge raised as spin–orbit coupling raises r²SCAN's. The code is our DFT code, but for the channel's lattice and spin–orbit shift and the glass's ε∞, which are VASP's.", "check_against_measurements": {"summary": "This method failed its check, against internal photoemission from one group on 12 channels and photoemission from seven groups on silicon. Between channels, a change in the insulator's conduction edge over the channel's valence edge was 0.68 eV off (root mean square), where 0.5 was allowed and predicting no change gives 0.70. A change of insulator was 0.69 eV off for electrons, against 0.64, and 0.87 for holes, against 0.92. Without silica, both were about twice as far off as predicting no change. Against internal photoemission, the conduction edges of insulators other than silica lay 0.5 eV too low on silicon, on average, and 0.5 eV too high on germanium. Barriers for holes were 0.7 eV too high on average, and Al₂O₃'s and HfO₂'s on silicon 0.9 to 2.3 eV too high. Nine of the alloy channels weren't compared, SiGe among them. The channel's gap, which the barrier for electrons subtracts, is unchecked, as are the density, the permittivity and the bonds.", "properties": {}}, "caveats": ["The potential feels no long-range field, and it sets where the ions near the interface end up, and so the interface's dipole. Melting eight pairs again in r²SCAN moved their mean barriers by up to 0.7 eV, and the standard errors leave that out.", "A stack has a gap if r²SCAN gives it over 0.3 eV at its one k-point. The others are averaged in, and the mean is unsound if they are the majority.", "By our own rule, a cell is partly crystallised if its cations' strongest Bragg peak is over half a perfect crystal's. Glassy ones have 0.15 to 0.4 of it, and some lie between.", "The hybrid's gaps of these glasses can miss those of real films by about 2 eV either way. Silica's is 9.9 eV against a measured 8.9 (Afanas'ev and Stesmans, 2000)."], "this_stack": {"electron_barrier_ev": 0.241, "hole_barrier_ev": 3.931, "r2scan_gap_at_one_k_point_ev": 0.769}, "mean_of_all_stacks": {"electron_barrier_ev": 0.501, "hole_barrier_ev": 3.669, "percent_with_a_gap": 100.0}, "partly_crystallised": false, "strongest_bragg_peak_of_the_cations": 0.203, "mean_atom_of_the_channel_faces": {"bonds_to_insulator_anions": 2.125, "bonds_to_insulator_cations": 0.062, "bonds_along_the_face": 0.0, "share_with_under_four_bonds": 0.0}, "largest_force_left_ev_angstrom": 0.102, "quench_ps": 13.8, "structure_from_learned_potential": {"lattice_angstrom": [[11.336, 0.0, 0.0], [0.0, 11.336, 0.0], [0.0, 0.0, 37.898]], "sites_fractional": [["Ga", 0.9702, 0.9782, 0.3728], ["Ga", 0.2822, 0.2725, 0.3742], ["Ga", 0.9849, 0.495, 0.3739], ["Ga", 0.2583, 0.7813, 0.3841], ["Ga", 0.4668, 0.9934, 0.3755], ["Ga", 0.7805, 0.2895, 0.3787], ["Ga", 0.4764, 0.482, 0.3694], ["Ga", 0.7624, 0.7684, 0.3706], ["As", 0.1265, 0.3758, 0.3392], ["As", 0.3778, 0.1311, 0.3344], ["As", 0.1216, 0.8714, 0.3382], ["As", 0.3672, 0.6379, 0.3384], ["As", 0.6295, 0.3756, 0.3377], ["As", 0.8686, 0.1309, 0.3392], ["As", 0.6125, 0.8781, 0.3382], ["As", 0.8727, 0.627, 0.3351], ["Ga", 0.002, 0.2491, 0.3012], ["Ga", 0.2471, 0.9995, 0.3001], ["Ga", 0.0013, 0.7496, 0.299], ["Ga", 0.2486, 0.5037, 0.3011], ["Ga", 0.507, 0.2524, 0.2988], ["Ga", 0.7457, 0.0032, 0.301], ["Ga", 0.4975, 0.7477, 0.2996], ["Ga", 0.7477, 0.5009, 0.2991], ["As", 0.125, 0.125, 0.2617], ["As", 0.375, 0.375, 0.2617], ["As", 0.125, 0.625, 0.2617], ["As", 0.375, 0.875, 0.2617], ["As", 0.625, 0.125, 0.2617], ["As", 0.875, 0.375, 0.2617], ["As", 0.625, 0.625, 0.2617], ["As", 0.875, 0.875, 0.2617], ["Ga", 0.0, 0.0, 0.2243], ["Ga", 0.25, 0.25, 0.2243], ["Ga", 0.0, 0.5, 0.2243], ["Ga", 0.25, 0.75, 0.2243], ["Ga", 0.5, 0.0, 0.2243], ["Ga", 0.75, 0.25, 0.2243], ["Ga", 0.5, 0.5, 0.2243], ["Ga", 0.75, 0.75, 0.2243], ["As", 0.125, 0.375, 0.187], ["As", 0.375, 0.125, 0.187], ["As", 0.125, 0.875, 0.187], ["As", 0.375, 0.625, 0.187], ["As", 0.625, 0.375, 0.187], ["As", 0.875, 0.125, 0.187], ["As", 0.625, 0.875, 0.187], ["As", 0.875, 0.625, 0.187], ["Ga", 0.0, 0.25, 0.1496], ["Ga", 0.25, 0.0, 0.1496], ["Ga", 0.0, 0.75, 0.1496], ["Ga", 0.25, 0.5, 0.1496], ["Ga", 0.5, 0.25, 0.1496], ["Ga", 0.75, 0.0, 0.1496], ["Ga", 0.5, 0.75, 0.1496], ["Ga", 0.75, 0.5, 0.1496], ["As", 0.125, 0.125, 0.1122], ["As", 0.375, 0.375, 0.1122], ["As", 0.125, 0.625, 0.1122], ["As", 0.375, 0.875, 0.1122], ["As", 0.625, 0.125, 0.1122], ["As", 0.875, 0.375, 0.1122], ["As", 0.625, 0.625, 0.1122], ["As", 0.875, 0.875, 0.1122], ["Ga", 0.9982, 0.005, 0.0759], ["Ga", 0.2452, 0.2564, 0.072], ["Ga", 0.0004, 0.4996, 0.0715], ["Ga", 0.249, 0.7542, 0.0757], ["Ga", 0.5043, 0.9991, 0.0742], ["Ga", 0.7511, 0.2469, 0.0769], ["Ga", 0.4983, 0.5027, 0.0754], ["Ga", 0.7489, 0.7463, 0.0726], ["As", 0.1225, 0.3803, 0.0288], ["As", 0.3811, 0.128, 0.0379], ["As", 0.1307, 0.8902, 0.0399], ["As", 0.3734, 0.6318, 0.0385], ["As", 0.635, 0.379, 0.0427], ["As", 0.8712, 0.1244, 0.0388], ["As", 0.6233, 0.872, 0.0331], ["As", 0.8737, 0.6249, 0.0331], ["Ga", 0.9638, 0.2597, 0.9965], ["Ga", 0.2732, 0.9932, 0.0004], ["Ga", 0.0082, 0.7641, 0.0036], ["Ga", 0.2251, 0.5532, 0.9968], ["Ga", 0.5113, 0.261, 0.0061], ["Ga", 0.783, 0.9721, 0.0004], ["Ga", 0.47, 0.7717, 0.9966], ["Ga", 0.7634, 0.4683, 0.9981], ["O", 0.6439, 0.7675, 0.5607], ["Nb", 0.4025, 0.2992, 0.7458], ["O", 0.6221, 0.1028, 0.8348], ["O", 0.3272, 0.8454, 0.9814], ["Nb", 0.0966, 0.3826, 0.5769], ["O", 0.9173, 0.8855, 0.9821], ["Nb", 0.3774, 0.3564, 0.8771], ["O", 0.0696, 0.753, 0.7864], ["O", 0.6886, 0.8377, 0.6867], ["Nb", 0.2139, 0.4463, 0.496], ["O", 0.8651, 0.3666, 0.9781], ["Nb", 0.8394, 0.5934, 0.7144], ["O", 0.7002, 0.0934, 0.6742], ["O", 0.3708, 0.3888, 0.3925], ["O", 0.0523, 0.6024, 0.4056], ["O", 0.9523, 0.7509, 0.4587], ["Nb", 0.1979, 0.0198, 0.4268], ["O", 0.829, 0.9406, 0.7511], ["O", 0.1457, 0.1736, 0.6602], ["Nb", 0.2012, 0.1808, 0.5143], ["O", 0.5082, 0.6951, 0.9546], ["Nb", 0.2313, 0.9211, 0.7087], ["O", 0.3201, 0.571, 0.9571], ["O", 0.5414, 0.0322, 0.4159], ["O", 0.7157, 0.7307, 0.4168], ["Nb", 0.1082, 0.6461, 0.6734], ["Nb", 0.8074, 0.8192, 0.4468], ["Nb", 0.3583, 0.933, 0.5604], ["O", 0.4737, 0.7068, 0.8819], ["O", 0.5896, 0.2939, 0.6475], ["O", 0.2628, 0.2855, 0.7174], ["O", 0.1294, 0.6821, 0.9788], ["O", 0.1379, 0.4948, 0.6875], ["Ti", 0.3314, 0.6595, 0.8647], ["O", 0.996, 0.6131, 0.6361], ["Nb", 0.5649, 0.7305, 0.7013], ["O", 0.3152, 0.4976, 0.8601], ["O", 0.7089, 0.7815, 0.4881], ["O", 0.7451, 0.6075, 0.5991], ["O", 0.5074, 0.3502, 0.7107], ["O", 0.9082, 0.9661, 0.6773], ["Nb", 0.4708, 0.9691, 0.7513], ["O", 0.0945, 0.2366, 0.5529], ["O", 0.1049, 0.0162, 0.7127], ["O", 0.4549, 0.7937, 0.6678], ["O", 0.1227, 0.3185, 0.485], ["O", 0.2712, 0.9, 0.7602], ["O", 0.7168, 0.72, 0.9155], ["Nb", 0.7442, 0.2493, 0.6601], ["O", 0.3394, 0.3866, 0.6584], ["O", 0.4908, 0.8005, 0.7394], ["O", 0.6384, 0.5077, 0.9688], ["Ti", 0.0941, 0.6894, 0.441], ["Nb", 0.6582, 0.1001, 0.444], ["O", 0.3587, 0.462, 0.4718], ["O", 0.2538, 0.0789, 0.9593], ["O", 0.4328, 0.153, 0.774], ["O", 0.0844, 0.8708, 0.9395], ["O", 0.355, 0.0615, 0.8591], ["Nb", 0.3409, 0.8129, 0.6302], ["Nb", 0.5838, 0.7897, 0.9139], ["O", 0.0668, 0.1877, 0.8418], ["Nb", 0.4624, 0.1029, 0.8253], ["O", 0.1543, 0.8352, 0.4262], ["Ti", 0.7337, 0.0453, 0.867], ["O", 0.0458, 0.0217, 0.7862], ["O", 0.8959, 0.0124, 0.892], ["O", 0.4351, 0.3834, 0.9825], ["O", 0.3175, 0.2819, 0.5159], ["Nb", 0.496, 0.4257, 0.6626], ["O", 0.8994, 0.1779, 0.6472], ["O", 0.1949, 0.4719, 0.5463], ["O", 0.1347, 0.9249, 0.8417], ["O", 0.8573, 0.0416, 0.8277], ["O", 0.1975, 0.0663, 0.4751], ["O", 0.2628, 0.8225, 0.5796], ["O", 0.0279, 0.2874, 0.7038], ["O", 0.9657, 0.6883, 0.7031], ["O", 0.4252, 0.9562, 0.603], ["O", 0.7161, 0.2273, 0.4184], ["O", 0.4786, 0.692, 0.4752], ["O", 0.6416, 0.9323, 0.8856], ["O", 0.525, 0.5743, 0.686], ["O", 0.8892, 0.2386, 0.7776], ["O", 0.3819, 0.4117, 0.7742], ["Nb", 0.5756, 0.6227, 0.5851], ["O", 0.1826, 0.761, 0.7049], ["Nb", 0.6035, 0.0779, 0.9361], ["O", 0.3296, 0.9273, 0.397], ["O", 0.5351, 0.5948, 0.5378], ["O", 0.2907, 0.6625, 0.4204], ["Nb", 0.1832, 0.3275, 0.6755], ["O", 0.2641, 0.0605, 0.5453], ["O", 0.9557, 0.4625, 0.5791], ["O", 0.8044, 0.3694, 0.6261], ["O", 0.7, 0.1529, 0.8998], ["O", 0.4608, 0.7151, 0.6032], ["O", 0.4632, 0.8742, 0.5245], ["O", 0.4656, 0.9533, 0.8016], ["Nb", 0.2211, 0.7843, 0.9401], ["O", 0.4457, 0.2761, 0.8407], ["Nb", 0.9564, 0.0009, 0.9402], ["O", 0.2741, 0.2564, 0.8987], ["O", 0.8703, 0.8702, 0.3942], ["Ti", 0.8977, 0.3071, 0.7346], ["O", 0.7868, 0.0244, 0.9533], ["O", 0.2548, 0.9215, 0.6574], ["O", 0.8008, 0.5452, 0.6698], ["O", 0.0006, 0.1341, 0.9632], ["O", 0.5961, 0.1422, 0.4836], ["O", 0.53, 0.557, 0.4111], ["O", 0.4569, 0.1172, 0.9192], ["Nb", 0.8994, 0.0651, 0.7776], ["O", 0.3756, 0.0157, 0.7126], ["O", 0.2568, 0.1582, 0.4092], ["O", 0.0479, 0.0429, 0.4117], ["O", 0.7681, 0.3195, 0.703], ["O", 0.1416, 0.3709, 0.6226], ["O", 0.7817, 0.9816, 0.4532], ["O", 0.6019, 0.1687, 0.9766], ["Nb", 0.7672, 0.973, 0.7035], ["Nb", 0.5763, 0.7525, 0.5164], ["Nb", 0.0262, 0.0476, 0.853], ["Nb", 0.8607, 0.5218, 0.6203], ["O", 0.2905, 0.7329, 0.8249], ["O", 0.7002, 0.6606, 0.7301], ["O", 0.1442, 0.5805, 0.4775], ["O", 0.6157, 0.0138, 0.7371], ["O", 0.3048, 0.9058, 0.9145], ["O", 0.5657, 0.9191, 0.9503], ["O", 0.8858, 0.1293, 0.7222], ["O", 0.8857, 0.3941, 0.3944], ["O", 0.535, 0.4954, 0.6169], ["O", 0.2228, 0.6898, 0.8999], ["O", 0.1117, 0.0593, 0.901], ["O", 0.8942, 0.4681, 0.7425], ["Nb", 0.4823, 0.5064, 0.9536], ["Nb", 0.9987, 0.1164, 0.6818], ["Nb", 0.4156, 0.5883, 0.4432], ["O", 0.2335, 0.6876, 0.641], ["Nb", 0.1844, 0.8382, 0.8006], ["Nb", 0.28, 0.0749, 0.911], ["O", 0.4865, 0.4238, 0.9099]]}, "structure_after_r2scan": {"lattice_angstrom": [[11.336, 0.0, 0.0], [0.0, 11.336, 0.0], [0.0, 0.0, 37.898]], "sites_fractional": [["Ga", 0.9687, 0.9695, 0.373], ["Ga", 0.2811, 0.2753, 0.3757], ["Ga", 0.9802, 0.4921, 0.3721], ["Ga", 0.2554, 0.7712, 0.3836], ["Ga", 0.4655, 0.9908, 0.3755], ["Ga", 0.783, 0.2805, 0.3781], ["Ga", 0.4801, 0.4818, 0.3655], ["Ga", 0.7597, 0.7657, 0.3691], ["As", 0.1268, 0.3753, 0.3394], ["As", 0.3766, 0.1331, 0.3354], ["As", 0.1205, 0.8662, 0.3382], ["As", 0.3676, 0.6373, 0.3369], ["As", 0.631, 0.3686, 0.3372], ["As", 0.8718, 0.1259, 0.3391], ["As", 0.6114, 0.8788, 0.3379], ["As", 0.8701, 0.6257, 0.3341], ["Ga", 0.0022, 0.2477, 0.301], ["Ga", 0.2459, 0.9992, 0.3006], ["Ga", 0.9999, 0.7481, 0.2984], ["Ga", 0.2478, 0.5022, 0.3005], ["Ga", 0.5049, 0.2504, 0.2983], ["Ga", 0.7461, 0.0026, 0.3006], ["Ga", 0.4985, 0.7486, 0.2988], ["Ga", 0.7457, 0.4984, 0.2986], ["As", 0.125, 0.125, 0.2617], ["As", 0.375, 0.375, 0.2617], ["As", 0.125, 0.625, 0.2617], ["As", 0.375, 0.875, 0.2617], ["As", 0.625, 0.125, 0.2617], ["As", 0.875, 0.375, 0.2617], ["As", 0.625, 0.625, 0.2617], ["As", 0.875, 0.875, 0.2617], ["Ga", 0.0, 0.0, 0.2243], ["Ga", 0.25, 0.25, 0.2243], ["Ga", 0.0, 0.5, 0.2243], ["Ga", 0.25, 0.75, 0.2243], ["Ga", 0.5, 0.0, 0.2243], ["Ga", 0.75, 0.25, 0.2243], ["Ga", 0.5, 0.5, 0.2243], ["Ga", 0.75, 0.75, 0.2243], ["As", 0.125, 0.375, 0.187], ["As", 0.375, 0.125, 0.187], ["As", 0.125, 0.875, 0.187], ["As", 0.375, 0.625, 0.187], ["As", 0.625, 0.375, 0.187], ["As", 0.875, 0.125, 0.187], ["As", 0.625, 0.875, 0.187], ["As", 0.875, 0.625, 0.187], ["Ga", 0.0, 0.25, 0.1496], ["Ga", 0.25, 0.0, 0.1496], ["Ga", 0.0, 0.75, 0.1496], ["Ga", 0.25, 0.5, 0.1496], ["Ga", 0.5, 0.25, 0.1496], ["Ga", 0.75, 0.0, 0.1496], ["Ga", 0.5, 0.75, 0.1496], ["Ga", 0.75, 0.5, 0.1496], ["As", 0.125, 0.125, 0.1122], ["As", 0.375, 0.375, 0.1122], ["As", 0.125, 0.625, 0.1122], ["As", 0.375, 0.875, 0.1122], ["As", 0.625, 0.125, 0.1122], ["As", 0.875, 0.375, 0.1122], ["As", 0.625, 0.625, 0.1122], ["As", 0.875, 0.875, 0.1122], ["Ga", 0.0005, 0.0025, 0.0763], ["Ga", 0.2456, 0.2548, 0.0729], ["Ga", 0.0008, 0.4979, 0.072], ["Ga", 0.255, 0.7491, 0.0753], ["Ga", 0.5063, 0.9949, 0.0747], ["Ga", 0.7521, 0.2458, 0.0772], ["Ga", 0.4978, 0.5024, 0.0745], ["Ga", 0.751, 0.7435, 0.073], ["As", 0.1231, 0.3773, 0.0296], ["As", 0.379, 0.1217, 0.0391], ["As", 0.1309, 0.883, 0.0404], ["As", 0.3817, 0.6353, 0.0356], ["As", 0.6317, 0.3718, 0.0419], ["As", 0.8736, 0.1228, 0.0393], ["As", 0.624, 0.8658, 0.0333], ["As", 0.8722, 0.6188, 0.0327], ["Ga", 0.9629, 0.2605, 0.9976], ["Ga", 0.2698, 0.9878, 0.0019], ["Ga", 0.0104, 0.7561, 0.0043], ["Ga", 0.2296, 0.5456, 0.9981], ["Ga", 0.5174, 0.2394, 0.0063], ["Ga", 0.7844, 0.9684, 0.0032], ["Ga", 0.4796, 0.7774, 0.9892], ["Ga", 0.758, 0.4632, 0.9977], ["O", 0.6174, 0.7303, 0.5582], ["Nb", 0.3831, 0.2601, 0.7421], ["O", 0.6131, 0.0731, 0.8347], ["O", 0.325, 0.8436, 0.9798], ["Nb", 0.0837, 0.3589, 0.5745], ["O", 0.9193, 0.8814, 0.9838], ["Nb", 0.3794, 0.3498, 0.8725], ["O", 0.0477, 0.7277, 0.7825], ["O", 0.6744, 0.8062, 0.6881], ["Nb", 0.2014, 0.4235, 0.4937], ["O", 0.8619, 0.3626, 0.978], ["Nb", 0.8239, 0.5627, 0.713], ["O", 0.6827, 0.0616, 0.6769], ["O", 0.3683, 0.3998, 0.3936], ["O", 0.0475, 0.6009, 0.4035], ["O", 0.9447, 0.74, 0.4584], ["Nb", 0.2012, 0.0122, 0.4251], ["O", 0.8126, 0.9173, 0.7534], ["O", 0.1234, 0.1454, 0.6551], ["Nb", 0.195, 0.1578, 0.5142], ["O", 0.4859, 0.6794, 0.9485], ["Nb", 0.2226, 0.8905, 0.7055], ["O", 0.3207, 0.5248, 0.9583], ["O", 0.5339, 0.0285, 0.4171], ["O", 0.7111, 0.7187, 0.4143], ["Nb", 0.0944, 0.6142, 0.6719], ["Nb", 0.7978, 0.8036, 0.4459], ["Nb", 0.3443, 0.8976, 0.5571], ["O", 0.4587, 0.7045, 0.874], ["O", 0.5784, 0.2615, 0.6449], ["O", 0.2439, 0.2462, 0.7131], ["O", 0.136, 0.6764, 0.9786], ["O", 0.1263, 0.4632, 0.6861], ["Ti", 0.3132, 0.6515, 0.8625], ["O", 0.9801, 0.5816, 0.6351], ["Nb", 0.5491, 0.6953, 0.6998], ["O", 0.3075, 0.4887, 0.8565], ["O", 0.6889, 0.7512, 0.4856], ["O", 0.7297, 0.57, 0.5966], ["O", 0.49, 0.3077, 0.7077], ["O", 0.8898, 0.9314, 0.6778], ["Nb", 0.4518, 0.9355, 0.752], ["O", 0.0853, 0.2111, 0.5526], ["O", 0.095, 0.9855, 0.7062], ["O", 0.4533, 0.75, 0.6616], ["O", 0.1119, 0.2928, 0.4846], ["O", 0.2561, 0.8667, 0.7573], ["O", 0.6917, 0.6779, 0.9075], ["Nb", 0.7272, 0.2145, 0.6599], ["O", 0.3248, 0.3516, 0.6554], ["O", 0.4683, 0.7669, 0.7359], ["O", 0.6317, 0.5078, 0.9692], ["Ti", 0.0877, 0.6796, 0.4405], ["Nb", 0.656, 0.0922, 0.4441], ["O", 0.3384, 0.4234, 0.4669], ["O", 0.2524, 0.0758, 0.9604], ["O", 0.4202, 0.1232, 0.7723], ["O", 0.0794, 0.8671, 0.9391], ["O", 0.3456, 0.0512, 0.8579], ["Nb", 0.3316, 0.7729, 0.6259], ["Nb", 0.5689, 0.7636, 0.9093], ["O", 0.0637, 0.1595, 0.8349], ["Nb", 0.4535, 0.0844, 0.8245], ["O", 0.1548, 0.8217, 0.426], ["Ti", 0.7294, 0.028, 0.8678], ["O", 0.0437, 0.9804, 0.7783], ["O", 0.89, 0.0075, 0.8943], ["O", 0.4552, 0.3405, 0.9734], ["O", 0.3078, 0.2614, 0.5173], ["Nb", 0.4811, 0.3932, 0.6606], ["O", 0.8761, 0.1341, 0.6447], ["O", 0.1803, 0.4502, 0.5447], ["O", 0.0983, 0.8984, 0.8408], ["O", 0.8584, 0.0185, 0.828], ["O", 0.2011, 0.0503, 0.4741], ["O", 0.2411, 0.7959, 0.5775], ["O", 0.0099, 0.2562, 0.6995], ["O", 0.9514, 0.6559, 0.7015], ["O", 0.4204, 0.9112, 0.599], ["O", 0.7223, 0.2127, 0.4176], ["O", 0.4627, 0.638, 0.4738], ["O", 0.6457, 0.9139, 0.889], ["O", 0.5067, 0.5361, 0.6871], ["O", 0.8906, 0.2081, 0.7756], ["O", 0.3608, 0.3781, 0.7692], ["Nb", 0.5609, 0.5867, 0.5808], ["O", 0.1702, 0.7303, 0.702], ["Nb", 0.6058, 0.0476, 0.9375], ["O", 0.3274, 0.9201, 0.3957], ["O", 0.5298, 0.5468, 0.5345], ["O", 0.2874, 0.6443, 0.4179], ["Nb", 0.1672, 0.2958, 0.6718], ["O", 0.2617, 0.034, 0.5441], ["O", 0.9381, 0.4317, 0.5767], ["O", 0.8013, 0.3373, 0.6285], ["O", 0.6914, 0.134, 0.9002], ["O", 0.4287, 0.6665, 0.596], ["O", 0.4394, 0.8288, 0.5203], ["O", 0.4473, 0.9289, 0.8018], ["Nb", 0.2166, 0.783, 0.9407], ["O", 0.4436, 0.2595, 0.8369], ["Nb", 0.9536, 0.9961, 0.9424], ["O", 0.2852, 0.2483, 0.8969], ["O", 0.865, 0.8646, 0.3945], ["Ti", 0.8868, 0.2751, 0.7325], ["O", 0.7828, 0.0108, 0.9546], ["O", 0.255, 0.8848, 0.6552], ["O", 0.7834, 0.5194, 0.6684], ["O", 0.9956, 0.1303, 0.9642], ["O", 0.5982, 0.1459, 0.483], ["O", 0.532, 0.5485, 0.4085], ["O", 0.4577, 0.0912, 0.9202], ["Nb", 0.8976, 0.0354, 0.7782], ["O", 0.3627, 0.9881, 0.7118], ["O", 0.2553, 0.1552, 0.4091], ["O", 0.0502, 0.0333, 0.4112], ["O", 0.7517, 0.2867, 0.7024], ["O", 0.1263, 0.3498, 0.6207], ["O", 0.7674, 0.9626, 0.4551], ["O", 0.5993, 0.1297, 0.9791], ["Nb", 0.7524, 0.9415, 0.7052], ["Nb", 0.5565, 0.7096, 0.5112], ["Nb", 0.0257, 0.0349, 0.858], ["Nb", 0.8474, 0.4892, 0.6185], ["O", 0.2587, 0.7243, 0.8242], ["O", 0.6834, 0.6261, 0.7291], ["O", 0.1348, 0.5593, 0.475], ["O", 0.5979, 0.9754, 0.7386], ["O", 0.299, 0.9025, 0.913], ["O", 0.5619, 0.887, 0.9509], ["O", 0.8741, 0.0977, 0.7206], ["O", 0.8835, 0.3905, 0.3933], ["O", 0.5227, 0.4657, 0.6172], ["O", 0.223, 0.6803, 0.9023], ["O", 0.1108, 0.0589, 0.9021], ["O", 0.8815, 0.4356, 0.7399], ["Nb", 0.4812, 0.4808, 0.9509], ["Nb", 0.9806, 0.084, 0.6792], ["Nb", 0.4018, 0.5463, 0.4362], ["O", 0.217, 0.655, 0.6386], ["Nb", 0.1523, 0.8236, 0.7971], ["Nb", 0.2857, 0.0705, 0.9131], ["O", 0.4905, 0.4183, 0.9034]]}, "definitions": "The barrier for holes is the channel's valence edge less the insulator's, and that for electrons is the insulator's conduction edge less the channel's. By our own rule, the glass's valence edge passes over one filled level for every 20 anions, which in oxides usually puts it 0.2 to 0.7 eV under the highest, and with nitrogen can put it further. Its conduction edge passes over up to as many empty levels that are spread over fewer than ten atoms.", "run_times": ["r²SCAN and HSE06 on the channel's crystal in our DFT code (8 atoms): 46 s on 16 vCPUs (Intel Xeon).", "melt, quench and vibrations of the glass with PET-MAD, 6 runs (100 atoms): 1,045 to 1,788 s each on 4 vCPUs (Intel Xeon).", "r²SCAN relaxation of the glass in our DFT code, 6 runs (100 atoms): 202 to 709 s each on 16 vCPUs (AMD EPYC, Intel Xeon).", "levels of the glass in our DFT code, once with HSE06 and twice with dielectric-dependent PBE0, 6 runs (100 atoms): 362 to 829 s each on 16 vCPUs (AMD EPYC, Intel Xeon).", "melt and quench of the insulator on the channel with PET-MAD, 10 runs (231 atoms): 1,111 to 4,476 s each on 16 vCPUs (AMD EPYC).", "r²SCAN relaxation of the stack in our DFT code, 10 runs (231 atoms): 419 to 980 s each on 16 vCPUs (AMD EPYC, Intel Xeon)."]}